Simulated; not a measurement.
{"formula": "TiCoSn", "space_group": "F-43m", "property": "a calculation that gave no result", "of": "relaxed structure and ground state", "method": {"name": "OFR2", "program": "VASP 6.6.1", "in_general": "The crystal is relaxed with density functional theory in VASP, a plane-wave PAW code, using OFR2, a meta-GGA functional that takes the density's Laplacian in place of the orbitals' kinetic energy, with spin. DFT starts from a learned potential's guess (PET-MAD or PET-OMat) where that lies near the starting structure, and from the starting structure too where the guess goes far. A few collinear magnetic orders are tried wherever a moment survives, and the relaxation keeps the starting symmetry unless such an order lowers it. All this is at 0 K, for perfectly ordered crystals, without zero-point energy, spin–orbit coupling, a Hubbard U or long-range dispersion forces. VASP gives the energies, forces and stresses, and our own optimiser moves the atoms and the cell, with the stress corrected for the finite cutoff. In our tests 14 of 17 magnets with up to four atoms gave a result, for 4 to 38 core-hours each, and most larger ones hadn't after three hours on 16 CPUs. Its stress missed its energy's slope by enough to move the volumes of elemental H, Mn and Fe by 4 to 5%, and its forces on Zr were noisy by up to 0.08 eV/Å. Two elements that it doesn't take here converged in it to energies that seem too low by over 0.1 eV per atom, and a compound could do the same."}, "notes": ["Its times may leave out other runs that it had begun."], "structure": {"relaxed_in": null, "starting_structure": "a calculated one from the Materials Project", "before_relaxation": {"space_group": "F-43m", "cell": {"a": 5.951}, "sites": [["Ti", "4a", 0, 0, 0], ["Co", "4c", 0.25, 0.25, 0.25], ["Sn", "4b", 0.5, 0.5, 0.5]]}}, "notes_on_the_results": {"notes": ["The electrons did not reach self-consistency."]}, "run_times": {"this_calculation": ["The learned potential PET-OMat, first guess at the structure, which DFT may not use (3 atoms): 9 s on 4 vCPUs (AMD EPYC).", "VASP, OFR2 single point (3 atoms, 5×5×5 k-mesh, spin-polarised, light settings): 2.2 min on 4 vCPUs (AMD EPYC).", "The learned potential PET-OMat, finite-difference Hessian to precondition DFT's relaxation (3 atoms): 10 s on 4 vCPUs (AMD EPYC).", "VASP, OFR2 relaxation, with its SCF unconverged, 2 runs (3 atoms, 7×7×7 k-mesh, spin-polarised): 29 to 39 min each on 4 vCPUs (AMD EPYC).", "VASP, check of an input that wasn't run, unfinished: 2 s on 4 vCPUs (AMD EPYC).", "Together these used 4.7 vCPU-hours."]}}